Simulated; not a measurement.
{"formula": "Bi10Se3", "space_group": "R-3m", "property": "optical response and colour of a metal", "method": {"name": "r²SCAN+rVV10", "program": "dft", "known_error": "In our tests on 21 metals, its reflectance near 633 nm missed the measured one by 4 percentage points in the median, but by 19 to 28 in copper, TiN and AuAl₂, and in an earlier test by 38 in VN."}, "notes": ["The spectrum is that of independent particles, without local fields or spin–orbit coupling. The free electrons' damping isn't calculated, but taken as 0.1 eV. The transitions between bands are smeared by 0.1 eV, and their lifetimes, which would smooth peaks and dips, are left out.", "A reflectance is a flat surface's at normal incidence, and the colour is that of its mirror reflection in daylight. They and ε are means over polarisations. The film is free-standing and has that mean ε, and the sunlight is AM1.5G. The sphere is far smaller than the wavelength, and a value for a range is a mean over photon energy.", "Local fields would change ε most for light polarised perpendicular to its layers."], "caution": "Some of these results are doubtful; see the notes after them.", "structure": {"cell": {"a": 4.392, "c": 76.649}, "sites": [["Bi", "6c", 0, 0, 0.0728], ["Bi", "6c", 0, 0, 0.1499], ["Bi", "6c", 0, 0, 0.2387], ["Bi", "6c", 0, 0, 0.3103], ["Bi", "6c", 0, 0, 0.4615], ["Se", "3a", 0, 0, 0], ["Se", "6c", 0, 0, 0.3752]], "relaxed_in": "r²SCAN+rVV10", "starting_structure": "a calculated one, made by putting other elements into a structure from the Materials Project or the Crystallography Open Database and relaxing it with the learned potential PET-OMat"}, "values": {"unscreened_plasma_energy_of_free_electrons_eV": null, "polarisation_of_plasmon_and_onset": "none, as they are those of the mean ε", "lowest_plasmon_eV": null, "interband_onset_eV": null, "reflectance_percent": {"450 nm": 69, "550 nm": 65, "633 nm": 60, "650 nm": 60}, "permittivity_at_633_nm": {"ε1": 12, "ε2": 36}, "interband_ε2": {"0.5 eV": 44, "0.75 eV": 31, "1 eV": 29, "1.25 eV": 28, "1.5 eV": 31, "2 eV": 37, "3 eV": 17, "5 eV": 3.9}, "colour_CIELAB": {"L*": 84, "a*": -2, "b*": -4, "C*": 4}, "sunlight_absorbed_by_an_opaque_piece_percent": 40, "daylight_through_a_10_nm_film_percent": 10, "width_of_hyperbolic_range_eV": 0.0, "absorption_of_a_small_sphere_in_water_um2_per_um3": {"400 to 700 nm": 8.1, "700 to 1350 nm": 2.9}, "mean_interband_ε2_from_800_to_2500_nm": 31}, "ground_state": {"method": "r²SCAN+rVV10", "program": "dft", "energy_above_hull_meV_per_atom": 8, "magnetic_order": "none"}, "notes_on_the_results": {"notes": ["In this method it is a semimetal, whose few free carriers depend on how the Fermi level is smeared. Their plasma energy comes out about 1.2 eV (1.3 across c and 1.0 along c), which is too rough to count as a value, and the plasmon gets none either.", "Up to 8 eV, the mean ε₂ of the transitions between bands has a local peak of 41 at 2.2 eV. It is already over 1 at 0.3 eV, the lowest energy that is looked at, so no onset is given.", "At 633 nm, depending on the polarisation, it reflects 62% across c and 56% along c, a contrast of 6 points.", "The absorption of a small sphere of it in water has no strong, clear peak between 0.5 and 5 eV, but rises to 140 μm² per μm³ by 5 eV. The sphere's plasmon needs ε₁ near −3.5 and a small ε₂.", "From 7.04 eV to 7.66 eV, ε₁ is negative for one polarisation and positive for another, and that is the widest of several such stretches. But to count as hyperbolic it has to be larger in size than ε₂ in both, and no such range is 0.05 eV wide. Within that stretch it comes nearest at 7.28 eV, where ε is −0.82 + 3.2i across c and 0.54 + 3.0i along c.", "The remaining notes are on the crystal's structure and ground state.", "The ground state's bands, in r²SCAN+rVV10, touch or overlap only slightly, and that functional can close a real gap.", "Spin–orbit coupling takes the ground state's density of states at the Fermi level from 0.07 to 0.11 per eV per atom."]}, "run_times": {"this_property": ["r²SCAN+rVV10 single point with independent-particle optics (13 atoms, 196 k-points, 114 empty bands): 23 min on 16 vCPUs (AMD EPYC)."]}}